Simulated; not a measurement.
{"formula": "Y2CoGa3", "space_group": "Cm", "property": "plasma frequency and Fermi velocity", "method": {"name": "r²SCAN", "program": "The DFT code and BoltzTraP2 26.3.1", "known_error": "In our tests on 28 metals, its plasma frequencies missed the measured ones by 13% in the median and were mostly too high, most of all in the magnets Fe and FeSn, at 1.7 and 2.6 times the measured."}, "notes": ["BoltzTraP2 interpolated the bands from 1497 irreducible k-points. The sums over the Fermi surface are at 300 K, without spin–orbit coupling, averaged over magnetic domains. The plasma frequency is Drude's, unscreened. All electrons are taken to have one mean free path λ, which isn't calculated. Correlations that make electrons heavier are left out.", "These are the figures of the magnetic order that is given, and can change much with that order.", "The remaining notes are on the crystal's structure and ground state.", "r²SCAN puts the magnetic metals Cr, Fe and Co too low in energy beside many of their compounds, so one that has been made can seem unstable, most of all where that element is among its competing phases.", "A non-collinear magnetic order, of which none was calculated, may be lower.", "r²SCAN can give a metal moments that are too large, or that the real one lacks, and can choose the wrong order."], "caution": "The crystal's structure or ground state is in some doubt; see the notes after the results.", "values": {"plasma_frequency_eV": 2.02, "rms_fermi_velocity_1e5_m_per_s": 2.66, "resistivity_times_mean_free_path_1e-16_ohm_m2": 34.6, "lowest_plasma_frequency_eV": 1.72, "highest_plasma_frequency_eV": 2.22, "resistivity_times_mean_free_path_along_best_axis_1e-16_ohm_m2": 28.2, "resistivity_times_mean_free_path_along_worst_axis_1e-16_ohm_m2": 46.7}, "structure": {"cell": {"a": 10.322, "b": 4.353, "c": 7.205, "beta": 133.75}, "sites": [["Y", "2a", 0, 0, 0], ["Y", "2a", 0.0644, 0, 0.5605], ["Co", "2a", 0.3573, 0, 0.5277], ["Ga", "2a", 0.3637, 0, 0.1677], ["Ga", "2a", 0.674, 0, 0.9421], ["Ga", "2a", 0.7052, 0, 0.4142]], "relaxed_in": "r²SCAN", "starting_structure": "a calculated one from the Alexandria database"}, "ground_state": {"method": "r²SCAN", "program": "dft", "energy_above_hull_meV_per_atom": 58, "magnetic_order": "antiferromagnetic"}, "notes_on_the_results": {"notes": ["The plasma frequency is 2.22 eV at 10° from the normal to the bc plane, 2.09 along b and 1.72 at 10° from c, with a root mean square of 2.02. On their own k-mesh, these sums have 0.43 states per eV and atom at the Fermi level.", "The resistivity times λ is 28.2 × 10⁻¹⁶ Ω m² at 11° from the normal to the bc plane, 33.4 along b and 46.7 at 11° from c, with a harmonic mean of 34.6.", "The remaining notes are on the crystal's structure and ground state.", "Another structure of this formula, one built by analogy with a form of Er₂CoGa₃, in space group P6_3/mmc, lies 37 meV per atom below the crystal."]}, "run_times": {"this_property": ["r²SCAN single point with band energies, 6 runs (12 atoms, 384 k-points, spin-polarised): from 78 s (bands at 212 k-points) to 2.5 min (bands at 748 k-points) on 16 vCPUs (AMD EPYC), summing to 12 min.", "BoltzTraP2, band interpolation and Boltzmann transport, 3 runs (12 atoms, 12 bands): from 4 s (212 irreducible k-points) to 10 s (1,497 irreducible k-points) on 4 vCPUs (Intel Xeon), summing to 18 s.", "Together these used 3.2 vCPU-hours."]}}